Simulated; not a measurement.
{"formula": "Cu2PdSi", "space_group": "Cmcm", "property": "Bader charges", "method": {"name": "r²SCAN, with Bader's analysis of the density", "program": "our DFT code", "known_error": "In our tests on over 100 crystals, our DFT code's and VASP's mean charges of an element differed by 0.01 e in the median, and by about 0.3 e at most, in perchlorates, where our DFT code's match a calculation with all the electrons."}, "notes": ["A Bader charge is not an oxidation state: in a salt it's usually smaller, and in an alloy it also counts how the atoms share the space.", "Our own script averages the atoms' charges, and gives any maximum of the density on a bond between two like atoms of a non-metal or metalloid to those atoms.", "Electrons between the atoms, as in an electride, count as an atom's unless the density has a maximum there."], "values": {"mean_charges_e": {"Cu": 0.06, "Pd": -0.46, "Si": 0.33}, "mean_basin_volumes_Å3": {"Cu": 11.5, "Pd": 16.2, "Si": 11.7}}, "structure": {"cell": {"a": 2.96, "b": 8.924, "c": 7.711}, "sites": [["Cu", "8f", 0, 0.1369, 0.03], ["Pd", "4c", 0, 0.4606, 0.25], ["Si", "4c", 0, 0.7398, 0.25]], "relaxed_in": "r²SCAN", "starting_structure": "a calculated one from the Alexandria database"}, "ground_state": {"method": "r²SCAN", "program": "our DFT code", "energy_above_hull_meV_per_atom": 74, "magnetic_order": "none"}, "run_times": {"this_property": ["Our DFT code, r²SCAN single point with Bader charges (8 atoms, 864 k-points): 37 s on 4 vCPUs (AMD EPYC)."]}}